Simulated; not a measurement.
{"film": "amorphous GeSe₂", "guest": "Pb", "charge": "0", "method": "Plane-wave PAW DFT in our DFT code, at Γ, in fixed periodic cells with one added atom of the guest. Many starts were proposed by a learned potential, and r²SCAN found every structure here, with a cutoff of 330 eV, coarse grids and a held total spin. Energies are single points at those structures, with a free spin and the program's search for lower electronic states, in r²SCAN, r²SCAN+rVV10 and PBEsol at 570 eV, and in HSE06 and DD-PBE0 at 510 eV. (The cutoffs are smooth, and the program's warnings quote their upper ends, 10% higher.) Another method may prefer another site, spin or path than r²SCAN's. DD-PBE0 is PBE0 with 1/ε∞ of exact exchange, here 0.18. A full shell with a wide gap was tested for a magnetic state only in r²SCAN. There is no spin–orbit coupling, and no thermal or zero-point term. A cell's highest filled and lowest empty Kohn–Sham levels are given where they lie at the guest, shifted for its images, which can put them outside the gap.", "cells": "The film is modelled by 6 periodic cells, with no surface, which were chosen from 10 for a low energy and a wide gap. First a learned NEP potential quenched them from the melt at a median rate of about 0.5 K/ps under 0.3 GPa, and the learned PET-MAD-S 1.6 annealed those. r²SCAN, in an earlier build of our DFT code, then aged each by keeping whichever of over 100 local disturbances lowered it, and r²SCAN+rVV10 relaxed it to zero stress. This record uses 3 of them. ", "check_against_measurements": "This film and charge haven't been checked. In the method's main check, which it missed, singly charged ions' barriers in SiO₂ and As₂Se₃ were about a quarter too low. Six looser comparisons were from 56% too low to 31% too high, and four disputed or doubtful measurements were missed by factors of 2 to 9.", "known_errors": "Cells' barriers scatter by a median 21% of their mean. A missed chain leaves a barrier too high, and a missed site too low. Searched twice as hard from another seed, 11 barriers under 2.8 eV moved by a mean of 7% (37% at worst). Higher ones are usually too high: 11 moved by a mean of 12% (39% at worst), mostly downwards. The RPA, at r²SCAN's structures, differed from 113 full shells' barriers by a mean of 4%, and VASP's r²SCAN from 14 barriers by 1%. In cells four times as large, 9 barriers at charge +1 moved by a mean of 1.4%, and 3 other saddles weren't found again. Real films have rarer and deeper traps, and other defects, than a few small cells do.", "film_alone": {"atoms_in_a_cell": {"Ge": 34, "Se": 68}, "density_g_per_cm3": 4.15, "r²SCAN_permittivity_at_Γ_as_a_median_of_three_cells": {"static": 7.86, "optical": 5.7}, "flaws_summed_over_these_cells": {"Ge with 2 bonds": 5, "Ge with 3 bonds": 3, "Se with 3 bonds": 4, "Se with 1 bonds": 1}}, "definitions": "A cell's barrier is the highest top on the lowest chain of hops found that takes the guest from its lowest site to a site at least 10 Å away, and counts from the lowest site. The search, in r²SCAN, pulled the guest from the low sites in many directions, ran elastic bands between some of them, converged the saddles that mattered, and relaxed to both sides of each. The other methods were run only at the first site and r²SCAN's one or two highest tops, so they can miss their own highest. It's that atom's own barrier, with no field and no other defect. The charge is the whole cell's, and the barrier has no correction for its images. The film's strain energy is that of its atoms as they stand, with the guest taken away, over the untouched film. Its lasting change compares the last site with the first, each emptied and relaxed. Two of the film's atoms count as bonded up to 0.33 Å over their covalent radii's sum, unless both are Si, Ge, B or P and they share two or more N, O or C neighbours. A bond is listed as broken or made only if their distance also changes by over 0.5 Å, and a metal's contacts with metals, Si or Ge aren't listed.", "this_charge's_mean_energy_over_the_stablest_at_mid-gap_eV": {"r²SCAN": 0.0, "HSE06": 0.0}, "methods_spread_percent_of_r²SCAN's": 21, "methods_agree_on_the_cells'_order": true, "by_cell": {"cell 1": {"search": "128 pulls and 5 bands met 101 sites and 11 converged saddles, in 6,948 force calls, of which the last 3,878 gained little or nothing.", "r²SCAN": {"lowest_site": {"film's_bonds_changed": {"broken": {"Se–Se": 1}}, "neighbours_Å": "Se 2.78, Se 2.87, Se 3.12, Se 3.12", "guest's_Bader_charge_e": 0.91, "cell's_moment_μB": 0, "highest_filled_level": {"share_on_the_guest": 0.01}, "film's_strain_energy_eV": 1.88, "atoms_within_3.6_Å_of_the_guest_xyz": "Se 1.04 -2.20 1.35; Se 1.43 1.45 2.02; Se 2.75 0.16 -1.46; Se -2.59 -0.80 1.54; Ge -0.70 -1.65 2.78; Ge 1.44 1.87 -2.55; Se -0.44 0.61 -3.41; Se 0.54 3.33 -0.90; Ge 3.32 1.10 0.74"}, "highest_top": {"distance_from_the_lowest_site_Å": 6.2, "film's_bonds_changed_since_then": {"broken": {"Ge–Se": 1, "Se–Se": 1}, "made": {"Ge–Se": 1, "Se–Se": 1}}, "neighbours_Å": "Se 2.82, Se 2.90, Se 3.22, Se 3.25", "guest's_Bader_charge_e": 0.97, "cell's_moment_μB": 0, "film's_strain_energy_eV": 2.25, "atoms_within_3.6_Å_of_the_guest_xyz": "Se 1.15 2.43 0.85; Se -2.53 0.80 1.18; Se 3.15 -0.30 -0.60; Se 0.37 -2.70 1.78; Se 0.68 1.01 -3.34"}, "hops": [{"top_eV": 1.25, "neighbours_at_the_top_Å": "Se 2.74, Se 3.02, Se 3.13", "next_site_eV": 0.71, "neighbours_there_Å": "Se 2.69, Se 3.10, Se 3.13, Se 3.20", "guest_moves_Å": 5.3, "film's_largest_move_Å": 2.6, "lesser_sites_passed": 3}, {"top_eV": 0.89, "neighbours_at_the_top_Å": "Se 2.67, Se 3.01, Se 3.02", "next_site_eV": 0.74, "neighbours_there_Å": "Se 2.73, Se 3.00, Se 3.06, Se 3.12", "guest_moves_Å": 2.1, "film's_largest_move_Å": 0.9}, {"neighbours_at_the_top_Å": "Se 2.82, Se 2.90, Se 3.22, Se 3.25", "next_site_eV": 0.93, "neighbours_there_Å": "Se 2.84, Se 3.04, Se 3.07, Se 3.14", "guest_moves_Å": 1.4, "film's_largest_move_Å": 1.7, "lesser_sites_passed": 1}, {"top_eV": 1.08, "neighbours_at_the_top_Å": "Se 2.85, Se 2.89, Se 3.04, Se 3.15", "next_site_eV": 0.39, "neighbours_there_Å": "Se 2.86, Se 2.92, Ge 3.00, Se 3.24", "guest_moves_Å": 3.9, "film's_largest_move_Å": 0.7, "lesser_sites_passed": 2}, {"top_eV": 0.82, "neighbours_at_the_top_Å": "Se 2.86, Se 2.88, Ge 3.05, Se 3.17", "next_site_eV": 0.67, "neighbours_there_Å": "Se 2.82, Se 2.96, Se 3.06, Ge 3.20", "guest_moves_Å": 1.8, "film's_largest_move_Å": 1.4}], "film's_bonds_changed_at_the_end": {"broken": {"Ge–Se": 1, "Se–Se": 1}, "made": {"Ge–Se": 2, "Se–Se": 1}}, "lasting_change_in_the_film_eV": 1.6}}, "cell 2": {"search": "151 pulls and 9 bands met 82 sites and 15 converged saddles, in 7,343 force calls, of which the last 3,753 gained little or nothing.", "r²SCAN": {"lowest_site": {"film's_bonds_changed": {"broken": {"Se–Se": 1}}, "neighbours_Å": "Se 2.78, Se 2.90, Se 3.05", "guest's_Bader_charge_e": 0.97, "cell's_moment_μB": 0, "film's_strain_energy_eV": 1.69, "atoms_within_3.6_Å_of_the_guest_xyz": "Se 2.21 0.13 1.69; Se -1.52 -1.32 2.09; Se 0.93 -2.87 -0.48; Se -0.88 -1.37 -2.89; Ge -0.23 -3.19 1.54; Se -3.34 1.33 0.06"}, "highest_top": {"distance_from_the_lowest_site_Å": 6.6, "film's_bonds_changed_since_then": "none", "neighbours_Å": "Se 2.90, Se 2.99, Se 3.08", "guest's_Bader_charge_e": 1.05, "cell's_moment_μB": 0, "film's_strain_energy_eV": 2.36, "atoms_within_3.6_Å_of_the_guest_xyz": "Se -2.18 -0.41 1.87; Se -0.34 0.10 -2.97; Se -0.24 2.94 0.91; Se -3.20 -0.15 -1.42; Se 0.80 -3.07 -1.58"}, "hops": [{"top_eV": 0.61, "neighbours_at_the_top_Å": "Se 2.80, Se 3.06, Se 3.17, Se 3.23", "next_site_eV": 0.43, "neighbours_there_Å": "Se 2.77, Se 3.00, Se 3.06, Se 3.16, Se 3.22", "guest_moves_Å": 3.5, "film's_largest_move_Å": 0.9, "lesser_sites_passed": 1}, {"top_eV": 0.9, "neighbours_at_the_top_Å": "Se 2.81, Ge 2.88, Se 3.00, Se 3.06, Se 3.10", "next_site_eV": 0.74, "neighbours_there_Å": "Ge 2.90, Se 2.91, Se 2.94, Se 3.12, Se 3.12", "guest_moves_Å": 3.8, "film's_largest_move_Å": 0.9, "lesser_sites_passed": 2}, {"top_eV": 1.34, "neighbours_at_the_top_Å": "Se 2.90, Se 2.99, Se 3.08", "next_site_eV": 0.66, "neighbours_there_Å": "Se 3.07, Se 3.12, Se 3.15, Se 3.23, Se 3.25", "guest_moves_Å": 4.0, "film's_largest_move_Å": 0.5, "lesser_sites_passed": 1}, {"top_eV": 1.34, "neighbours_at_the_top_Å": "Se 2.86, Se 3.13, Se 3.19, Se 3.21, Se 3.24", "next_site_eV": 1.08, "neighbours_there_Å": "Se 2.79, Se 3.02, Se 3.08", "guest_moves_Å": 2.9, "film's_largest_move_Å": 0.8}], "film's_bonds_changed_at_the_end": "none", "lasting_change_in_the_film_eV": 0.0}}, "cell 3": {"search": "99 pulls and 7 bands met 99 sites and 11 converged saddles, in 6,973 force calls, of which the last 4,239 gained little or nothing.", "r²SCAN": {"lowest_site": {"film's_bonds_changed": {"broken": {"Se–Se": 1}}, "neighbours_Å": "Se 2.80, Se 2.92, Se 3.11, Se 3.11, Se 3.14", "guest's_Bader_charge_e": 0.95, "cell's_moment_μB": 0, "highest_filled_level": {"share_on_the_guest": 0.02}, "film's_strain_energy_eV": 1.9, "atoms_within_3.6_Å_of_the_guest_xyz": "Se -0.60 -0.41 2.70; Se 2.65 1.21 0.09; Se -1.05 2.87 0.59; Se -2.38 -2.00 -0.14; Se 1.65 -2.67 -0.01; Ge -0.59 -3.21 -0.81; Ge -1.09 1.82 2.78"}, "highest_top": {"distance_from_the_lowest_site_Å": 4.5, "film's_bonds_changed_since_then": {"broken": {"Ge–Se": 1}, "made": {"Se–Se": 2}}, "neighbours_Å": "Se 2.90, Se 2.97, Se 3.14, Se 3.21", "guest's_Bader_charge_e": 0.99, "cell's_moment_μB": 0, "film's_strain_energy_eV": 2.75, "atoms_within_3.6_Å_of_the_guest_xyz": "Se 1.03 2.70 -0.21; Se 1.95 -0.76 2.11; Se 2.83 -0.66 -1.17; Se -1.71 -1.53 2.24; Se -2.49 1.94 -1.16; Ge -0.07 -0.36 3.42"}, "hops": [{"top_eV": 1.9, "neighbours_at_the_top_Å": "Se 2.90, Se 2.97, Se 3.14, Se 3.21", "next_site_eV": 1.35, "neighbours_there_Å": "Se 2.77, Se 2.93, Se 2.97", "guest_moves_Å": 5.3, "film's_largest_move_Å": 1.3, "lesser_sites_passed": 7}, {"top_eV": 1.62, "neighbours_at_the_top_Å": "Se 2.72, Se 2.92, Se 3.24", "next_site_eV": 1.04, "neighbours_there_Å": "Se 2.87, Se 2.88, Se 3.11", "guest_moves_Å": 3.6, "film's_largest_move_Å": 1.0, "lesser_sites_passed": 2}, {"top_eV": 1.57, "top_is": "the highest point of a pull or a band, as no saddle converged", "neighbours_at_the_top_Å": "Se 2.89, Se 2.91, Se 2.94", "next_site_eV": 1.01, "neighbours_there_Å": "Se 2.78, Se 3.07, Se 3.18, Se 3.23", "guest_moves_Å": 3.3, "film's_largest_move_Å": 1.9}], "film's_bonds_changed_at_the_end": {"broken": {"Ge–Se": 2}, "made": {"Ge–Se": 1, "Se–Se": 1}}, "lasting_change_in_the_film_eV": 0.0}}}, "doubts": ["Some of these results are doubtful; see the notes after them."], "notes_on_the_results": {"doubts": ["At the lowest site in cell 1, the guest binds to or undoes a flaw of the cell's own (Se with 3 bonds), which may hold some of the charge, and may be rarer in a real film.", "In cell 1 the guest leaves the film damaged, so a lower way probably exists, which may be a collective one.", "At the lowest site in cell 3, the guest binds to or undoes a flaw of the cell's own (Se with 1 bonds), which may hold some of the charge, and may be rarer in a real film."]}, "run_times": ["further relaxations at one charge, in r²SCAN at the searches' cutoff, in our DFT code, 3 runs (103 atoms): 138 to 140 s each on one H100.", "a stretch of the search for hops, in r²SCAN at the searches' cutoff, in our DFT code, 3 runs (103 atoms): 895 to 966 s each on one H100.", "single points in r²SCAN, with the search for lower states, in our DFT code, 9 runs (102 to 103 atoms): 641 to 2,620 s each on 8 vCPUs (AMD EPYC 9755).", "single points in r²SCAN, then r²SCAN+rVV10, then PBEsol, with the search for lower states, in our DFT code, 8 runs (103 atoms): 544 to 1,340 s each on 8 vCPUs (AMD EPYC 9755).", "single points in HSE06, then DD-PBE0, with the search for lower states, in our DFT code, 8 runs (103 atoms): 50 to 74 s each on one H100.", "relaxations of the film with the guest taken out, in r²SCAN at the searches' cutoff, in our DFT code, 3 runs (102 atoms): 804 to 988 s each on 4 vCPUs (AMD EPYC 9755)."]}